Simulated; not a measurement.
{"material": "amorphous Ni₅₅Ir₁₈P₁₈Ta₉", "nominal_atomic_percent": {"Ir": 18.0, "Ni": 55.0, "P": 18.0, "Ta": 9.0}, "how_its_cells_were_made": "The learned potential PET-MAD-S 1.6 cooled 6 melts of about 100 atoms (starting temperature 2200 to 2400 K) at 24 to 26 K/ps, with its pressure corrected to DFT's, to 45% of their starting temperature, and then to 300 K in a few ps. VASP, in r²SCAN at one k-point, without spin, then relaxed each glass's atoms and volume at 0 K. So fast a quench leaves more disorder than a real glass has, and the composition may really crystallise or unmix.", "cell": "Number 1 of 6. One cell's values scatter about the glass's.", "atoms_in_the_cell": {"Ir": 17, "Ni": 54, "P": 18, "Ta": 9}, "structure": {"method": "A learned potential's quench, relaxed in r²SCAN by VASP.", "cubic_cell_side_angstrom": 10.63, "positions_angstrom": {"Ir": [[0.21, 0.62, 10.45], [10.31, 3.39, 0.19], [5.8, 8.47, 3.01], [3.44, 9.84, 2.38], [10.32, 3.94, 3.99], [4.64, 0.96, 4.25], [8.62, 8.34, 6.25], [7.7, 0.02, 9.95], [9.83, 6.81, 4.04], [2.2, 3.04, 4.72], [7.65, 6.11, 10.39], [1.5, 8.61, 4.22], [1.48, 8.08, 8.81], [5.82, 8.48, 7.01], [1.57, 5.32, 7.73], [1.07, 2.69, 8.63], [8.4, 2.91, 2.21]], "Ni": [[8.53, 9.0, 3.56], [5.45, 4.56, 0.05], [10.63, 3.57, 6.51], [6.51, 1.78, 0.66], [5.76, 4.47, 8.11], [6.43, 4.81, 5.77], [5.17, 6.66, 9.05], [1.96, 0.51, 3.98], [9.63, 5.78, 6.44], [10.61, 10.02, 6.07], [7.42, 6.28, 7.63], [7.79, 8.29, 8.92], [9.14, 1.99, 8.73], [9.15, 0.07, 1.81], [4.77, 2.74, 6.07], [5.5, 9.91, 0.71], [3.77, 4.98, 5.85], [5.29, 0.45, 9.21], [7.89, 4.98, 3.69], [1.46, 0.08, 8.18], [0.07, 1.59, 5.02], [0.99, 10.01, 2.0], [3.19, 7.25, 6.8], [8.54, 0.87, 4.07], [4.2, 2.07, 0.22], [5.58, 5.81, 2.77], [3.25, 4.21, 9.47], [3.36, 4.77, 3.15], [6.69, 9.87, 5.01], [1.36, 4.22, 1.99], [0.59, 7.59, 6.4], [7.62, 3.52, 9.93], [8.12, 4.0, 7.55], [1.15, 5.62, 10.49], [3.56, 1.88, 8.31], [1.56, 6.67, 2.53], [6.87, 2.85, 4.27], [2.79, 0.73, 6.19], [3.69, 6.92, 4.27], [7.75, 6.87, 2.36], [9.87, 9.61, 8.65], [3.52, 5.96, 0.77], [10.07, 8.1, 1.86], [3.66, 9.54, 8.17], [1.93, 2.43, 0.33], [5.49, 7.45, 0.66], [5.38, 3.32, 2.25], [5.14, 0.34, 6.81], [9.85, 7.35, 10.17], [6.74, 2.09, 7.8], [8.64, 2.01, 6.23], [2.49, 8.21, 0.55], [3.06, 2.12, 2.46], [6.82, 0.14, 2.64]], "P": [[9.75, 7.4, 8.01], [0.5, 9.01, 0.11], [10.39, 10.25, 3.83], [8.72, 1.74, 0.32], [4.93, 0.98, 1.97], [6.63, 1.33, 5.66], [2.01, 9.23, 6.64], [5.46, 2.75, 9.32], [10.49, 1.27, 7.22], [5.21, 6.25, 6.88], [8.56, 4.08, 5.48], [3.77, 7.53, 2.23], [5.04, 4.11, 4.28], [5.6, 8.85, 9.42], [2.99, 6.45, 9.32], [2.59, 3.36, 6.96], [3.38, 3.88, 1.1], [7.09, 4.75, 1.52]], "Ta": [[2.78, 0.03, 10.45], [6.97, 7.12, 4.81], [9.78, 5.51, 1.67], [9.75, 5.01, 8.97], [7.79, 8.63, 0.83], [7.79, 10.45, 7.39], [0.41, 1.92, 2.45], [4.1, 9.25, 5.14], [1.44, 5.67, 4.92]]}}, "density": {"method": "The volume that VASP's r²SCAN gave after the learned potential's quench.", "known_error": "Against 31 measured amorphous metals it was 3% high on average, and its root-mean-square error in a change was 9%.", "g_per_cm3": 11.9}, "resistivity": {"method": "Calculated by the Kubo–Greenwood formula, in r²SCAN without spin, by our plane-wave PAW DFT code, at 500 eV on a shifted 3×3×3 mesh. The formula's delta function is broadened to a half-width of 0.1 eV at 1/e of its height. The conductivity is averaged over the axes. The structure is VASP's relaxed one, with no thermal motion, so the temperature enters only by the Fermi function. Spin–orbit coupling, localisation beyond the cell, and a real sample's impurities, voids and surfaces are left out.", "known_error": "It narrowly missed our bar on 93 measured amorphous metals with under 40% of Mn, Fe and Co. It was about 10% low on average, and the root-mean-square error of the logarithm was 26% (32% among films), against 53% for one constant. By a split made afterwards, the 71 that are based on transition metals give 21% against 28%, with 83% of clearly different pairs in the right order, where our bar is 85%. All ten that measure over 300 µΩ cm came out at 0.4 to 0.7 of that. Only one of the 93 held nitrogen, and none was a boride or phosphide of an early transition metal.", "at_300_k_microohm_cm": 168.0, "at_other_broadenings_microohm_cm": {"0.05 eV": 183.0, "0.2 eV": 165.0, "0.4 eV": 160.0}, "notes_on_the_results": {"cautions": ["Among the checked alloys that were calculated at 100 to 200 µΩ cm, one constant did as well as this method (22%), so a small difference from another such alloy may not be real."]}}, "density_of_states": {"method": "Our sums over the same levels, in r²SCAN without spin, by our plane-wave PAW DFT code, each broadened by exp(−x²/s²) with s = 0.15 eV, and counting both spins.", "known_error": "It wasn't checked against measurements. A measured Sommerfeld coefficient is larger than the bare one, by the electrons' coupling to vibrations and spins.", "at_the_fermi_level_per_ev_and_atom": 0.61}, "run_times": ["r²SCAN ground state and Kubo–Greenwood sums in our DFT code (98 atoms): 215 s on 16 vCPUs (AMD EPYC)."]}